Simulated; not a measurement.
{"formula": "Ca5RhPd2", "space_group": "Pbam", "property": "plasma frequency and Fermi velocity", "method": {"name": "r²SCAN", "program": "The DFT code and BoltzTraP2 26.3.1", "known_error": "In our tests on 28 metals, its plasma frequencies missed the measured ones by 13% in the median and were mostly too high, most of all in the magnets Fe and FeSn, at 1.7 and 2.6 times the measured."}, "notes": ["BoltzTraP2 interpolated the bands from 630 irreducible k-points. The sums over the Fermi surface are at 300 K, without spin–orbit coupling. The plasma frequency is Drude's, unscreened. All electrons are taken to have one mean free path λ, which isn't calculated. Correlations that make electrons heavier are left out."], "values": {"plasma_frequency_eV": 2.75, "rms_fermi_velocity_1e5_m_per_s": 3.92, "resistivity_times_mean_free_path_1e-16_ohm_m2": 26.8, "lowest_plasma_frequency_eV": 2.55, "highest_plasma_frequency_eV": 2.92, "resistivity_times_mean_free_path_along_best_axis_1e-16_ohm_m2": 24.3, "resistivity_times_mean_free_path_along_worst_axis_1e-16_ohm_m2": 30.3}, "structure": {"cell": {"a": 7.584, "b": 12.112, "c": 4.474}, "sites": [["Ca", "2a", 0, 0, 0], ["Ca", "4g", 0.1572, 0.2954, 0], ["Ca", "4h", 0.1784, 0.584, 0.5], ["Rh", "2c", 0, 0.5, 0], ["Pd", "4h", 0.0591, 0.8373, 0.5]], "relaxed_in": "r²SCAN", "starting_structure": "a calculated one from the Alexandria database"}, "ground_state": {"method": "r²SCAN", "program": "dft", "energy_above_hull_meV_per_atom": 60, "magnetic_order": "none"}, "notes_on_the_results": {"notes": ["The plasma frequency is 2.92 eV along a, 2.78 along c and 2.55 along b, with a root mean square of 2.75. On their own k-mesh, these sums have 0.48 states per eV and atom at the Fermi level.", "The resistivity times λ is 24.3 × 10⁻¹⁶ Ω m² along a, 26.4 along c and 30.3 along b, with a harmonic mean of 26.8."]}, "run_times": {"this_property": ["r²SCAN single point with band energies, 7 runs (16 atoms, 112 k-points): from 17 s to 81 s (both of those: bands at 320 k-points) on 16 vCPUs, summing to 4.7 min.", "BoltzTraP2, band interpolation and Boltzmann transport, 4 runs (16 atoms): from 2 s (8 bands, 42 irreducible k-points) to 5 s (8 bands, 630 irreducible k-points) on 4 vCPUs (AMD EPYC), summing to 13 s.", "Together these used 76 vCPU-minutes."]}}